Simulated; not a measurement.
{"title": "As in place of Si, by its depth in H-covered 4H-SiC(11-20)", "sort": "surface segregation", "process": "epitaxy on 4H-SiC from the vapour, or its doping, pretreatment or contamination", "equation": "As (deep) + Si (shallow) → As (shallow) + Si (deep)", "surface": "H-covered 4H-SiC(11-20): the unreconstructed a-plane. Each dangling bond bears H.", "series": [{"series": "surface segregation, as the dopant changes (its sublattice: Si sites; crystal: 4H-SiC; face: (11-20); cover: H)", "what_changes": "the dopant", "here": "As"}, {"series": "surface segregation, as the face changes (dopant: As; its sublattice: Si sites; crystal: 4H-SiC; cover: H)", "what_changes": "the face", "here": "(11-20)"}], "method": {"slab": "The slab has 8 atomic layers, and was built at the bulk's r²SCAN+rVV10 lattice constants. Its lowest layer is held, as is the underside's ending of H. The top's reconstruction and cover were chosen, and weren't tested against others. The dopant was relaxed from the lattice's sites. No other form, such as an interstitial, was searched for. For this record DFT relaxed all but the 32 held atoms of the slab's 160 (Si₆₃AsC₆₄H₃₂), in a periodic cell of 10.65 by 10.07 Å at 90° (1.07 nm²) that is 25 Å high. Any DFT that went into making the slab beforehand, as for its lattice constants, was done in our DFT code, another plane-wave PAW code.", "dft": "Plane-wave PAW DFT in VASP 6.6.1, with a cutoff of 500 eV, a 2×2 mesh of k-points shifted from Γ by 0.5 and 0.5 of a step, Gaussian smearing of 0.02 eV and a dipole correction. Each gas is one molecule in a box, at the same cutoff. The PAW datasets are VASP's As_d, C_GW_new, H_GW and Si, whose projectors are applied in real space on slabs. Structures were converged on r²SCAN+rVV10's own forces, to 0.03 eV/Å unless a doubt says otherwise, by our optimiser, in which a learned potential only chooses the next point. Each energy is then a single point from a fresh start, with its total moment held at a whole number. Where a closed shell on a slab had orbitals that polarise easily, or a narrow gap, a start with opposed moments was tried too, and a triplet if that won, if the gap was narrow or, in r²SCAN+rVV10, if one atom had filled and empty levels close together. A molecule with a small gap was tried at other total moments. Other methods began from r²SCAN+rVV10's moments, and on a slab kept an open shell's total. The lowest state is given, and that search can miss a lower one. The values in HSE06-D3(BJ), rev-vdW-DF2 and RPBE are such single points on r²SCAN+rVV10's structures, and not those methods' own minima or saddles. RPBE has no dispersion term, so can put a state that dispersion binds, as it does a large adsorbed molecule, far too high. Short launches in RPBE start each run, seed its spins, and print the charges of r²SCAN+rVV10's orbitals, which they then hold still. Their energies and forces, of which VASP can warn, aren't used.", "search": "Each slab was relaxed by DFT from the built lattice, with no search for rebuilt forms, so a lower form may exist."}, "known_errors": ["This sort of step missed our check against measurements. Against 6 measured segregation enthalpies on Si(001) and Ge(001), r²SCAN+rVV10 was off by 0.29 eV on average (53% of their mean size), and too low in 4. On the same structures the error was 0.30 eV (53%) in HSE06-D3(BJ), 0.26 eV (47%) in rev-vdW-DF2, 0.28 eV (51%) in RPBE. Of 9 differences over 0.3 eV between those cases, r²SCAN+rVV10 had the right sign in 8, and was off by 0.39 eV (72%) on average. The references are all one laboratory's, from growth that may not have reached equilibrium, and no compound was checked. These checks, and any counts of repeated searches, are from calculations in our DFT code, another code. On our DFT code's structures for 81 cases, VASP's barriers and energies differed from that code's by a mean 0.016 eV in r²SCAN+rVV10 (1.4% of their mean size), by 0.009 eV or less in HSE06-D3(BJ) and RPBE (under 1%), and by 0.031 eV in rev-vdW-DF2 (3%). In the 38 quickest of 64 cases that were repeated whole, r²SCAN+rVV10's values differed by a median 0.013 eV (1%). But three of those searches ended with another path or site, and had values up to fourfold, or 1.5 eV, apart.", "In our DFT code, a finer k-mesh moved barriers and reaction energies by under 0.01 eV on average (under 1%), and by 0.17 eV at most.", "Segregation energies can depend more on the k-mesh than that average, where the dopant gives a carrier. A dopant can also give its carrier to the surface's own states, and its energy then needn't have levelled off by the deep reference's layer. Those tests were in our DFT code.", "Energies are electronic ones, extrapolated to no smearing, with no zero-point, thermal or entropy terms and no spin–orbit coupling. They hold for this slab and coverage, and the slab's size wasn't varied for this case."], "values": [{"quantity": "segregation energy to the top atomic layer", "definition": "The neutral slab's energy with the As atom there, less that with it in the fifth atomic layer, so it's negative where the shallower site is favoured. There is one As atom to 107 Å² of the face, so neither state is the dilute bulk's. Where a layer has several such sites, the lowest counts. In a covered site the As atom starts bonded to that site's H.", "eV": {"r²SCAN+rVV10": -0.93, "HSE06-D3(BJ)": -0.84, "rev-vdW-DF2": -0.81, "RPBE": -0.83}, "agreement": "The slab's 3 methods with dispersion agree on the sign, and span 0.12 eV, or 13% of r²SCAN+rVV10's value. RPBE, without dispersion, has the same sign as r²SCAN+rVV10."}, {"quantity": "segregation energy to the second atomic layer", "definition": "As for the value before, at this site.", "eV": {"r²SCAN+rVV10": 0.1, "HSE06-D3(BJ)": 0.11, "rev-vdW-DF2": 0.08, "RPBE": 0.07}, "agreement": "The slab's 3 methods with dispersion agree on the sign, and span 0.03 eV. RPBE, without dispersion, has the same sign as r²SCAN+rVV10."}, {"quantity": "segregation energy to the third atomic layer", "definition": "As for the value before, at this site.", "eV": {"r²SCAN+rVV10": 0.03, "HSE06-D3(BJ)": 0.05, "rev-vdW-DF2": 0.02, "RPBE": 0.02}, "agreement": "The slab's 3 methods with dispersion agree on the sign, and span 0.03 eV."}, {"quantity": "segregation energy to the fourth atomic layer", "definition": "As for the value before, at this site.", "eV": {"r²SCAN+rVV10": 0.0, "HSE06-D3(BJ)": 0.0, "rev-vdW-DF2": 0.0, "RPBE": 0.0}, "agreement": "The slab's 3 methods with dispersion span 0.00 eV."}, {"quantity": "segregation energy to the top atomic layer, with that site's H gone to the gas as ½ H₂", "definition": "The energy of the slab with a bare As atom in its top layer and of half a H₂ molecule, less that of the wholly covered slab with the As atom in the fifth atomic layer.", "eV": {"r²SCAN+rVV10": -2.56, "HSE06-D3(BJ)": -2.55, "rev-vdW-DF2": -2.48, "RPBE": -2.56}, "agreement": "The slab's 3 methods with dispersion agree on the sign, and span 0.08 eV, or 3% of r²SCAN+rVV10's value. RPBE, without dispersion, has the same sign as r²SCAN+rVV10."}], "notes": ["HSE06-D3(BJ)'s values, and any that build on them, are less sure for the state “As in the second atomic layer”, the state “As in the third atomic layer”, the state “As in the fourth atomic layer” and the state “As in the fifth atomic layer”, where r²SCAN+rVV10's gap is under 0.3 eV, since exact exchange on so few k-points can open a false gap.", "HSE06-D3(BJ)'s exact exchange is on VASP's coarser grid (PRECFOCK = Fast). "], "states": {"about": "All of these are r²SCAN+rVV10's, unless a key names another method. An atom's number is its place in the cell, and a bonded neighbour is any atom within about 1.3 times the sum of the covalent radii, which at a saddle can be a mere contact. An atom's moment is that within its Voronoi cell. A slab's gap and edges are those of the whole thin slab at its k-points, surface states and underside included, so they aren't the material's own. Those points omit Γ, so they can overstate even the slab's gap, and serve only to compare states. Where a molecule has no bound empty level, its LUMO is a state of its box. The dipole is the whole cell's, and is positive where its positive end is on top. Bader's charges are from VASP's smooth valence density, in basins that critic2 found, and in tests lay up to 0.23 e from those of our DFT code (about 6% of Si's, and 10% of H's). ", "each": [{"state": "As in the top atomic layer", "formula": "Si₆₃AsC₆₄H₃₂", "forms_relaxed_by_dft": 2, "bonded_neighbours_Å": {"As9": "H159 1.61, C11 1.96, C8 1.97, C23 2.28"}, "bader_charges_e": {"As9": 0.96}, "moments_muB": {"cell": 1.0, "C23": 0.35, "H159": 0.26, "As9": 0.23}, "gap_eV": {"r²SCAN+rVV10": 1.27, "HSE06-D3(BJ)": 1.82}, "band_edges_from_the_vacuum_eV": {"r²SCAN+rVV10": {"highest_filled": -4.46, "lowest_empty": -3.18}, "HSE06-D3(BJ)": {"highest_filled": -4.74, "lowest_empty": -2.92}}, "dipole_e_Å": -0.01, "positions_Å": "C8 6.24 4.40 17.95; As9 4.42 5.05 18.33; C11 4.47 6.97 17.96; C23 3.51 4.38 16.35; H159 4.71 5.23 19.91"}, {"state": "As in the second atomic layer", "formula": "Si₆₃AsC₆₄H₃₂", "forms_relaxed_by_dft": 2, "bonded_neighbours_Å": {"As21": "C23 1.94, C35 1.94, C20 1.94, C3 1.95"}, "bader_charges_e": {"As21": 1.31}, "moments_muB": {"cell": 1.0}, "gap_eV": {"r²SCAN+rVV10": 0.1, "HSE06-D3(BJ)": 0.22}, "band_edges_from_the_vacuum_eV": {"r²SCAN+rVV10": {"highest_filled": -1.97, "lowest_empty": -1.87}, "HSE06-D3(BJ)": {"highest_filled": -1.88, "lowest_empty": -1.66}}, "dipole_e_Å": 0.16, "positions_Å": "C3 2.60 1.86 18.02; C20 5.38 1.87 16.44; As21 3.55 2.52 16.45; C23 3.55 4.46 16.44; C35 2.64 1.88 14.86"}, {"state": "As in the third atomic layer", "formula": "Si₆₃AsC₆₄H₃₂", "forms_relaxed_by_dft": 2, "bonded_neighbours_Å": {"As38": "C40 1.94, C36 1.94, C52 1.94, C20 1.96"}, "bader_charges_e": {"As38": 1.27}, "moments_muB": {"cell": 1.0}, "gap_eV": {"r²SCAN+rVV10": 0.1, "HSE06-D3(BJ)": 0.24}, "band_edges_from_the_vacuum_eV": {"r²SCAN+rVV10": {"highest_filled": -2.14, "lowest_empty": -2.04}, "HSE06-D3(BJ)": {"highest_filled": -2.08, "lowest_empty": -1.84}}, "dipole_e_Å": 0.08, "positions_Å": "C20 5.29 1.87 16.51; C36 8.05 1.88 14.90; As38 6.21 2.52 14.90; C40 6.22 4.46 14.89; C52 5.30 1.88 13.31"}, {"state": "As in the fourth atomic layer", "formula": "Si₆₃AsC₆₄H₃₂", "forms_relaxed_by_dft": 2, "bonded_neighbours_Å": {"As53": "C55 1.94, C35 1.94, C67 1.94, C52 1.94"}, "bader_charges_e": {"As53": 1.29}, "moments_muB": {"cell": 1.0}, "gap_eV": {"r²SCAN+rVV10": 0.1, "HSE06-D3(BJ)": 0.25}, "band_edges_from_the_vacuum_eV": {"r²SCAN+rVV10": {"highest_filled": -2.19, "lowest_empty": -2.09}, "HSE06-D3(BJ)": {"highest_filled": -2.11, "lowest_empty": -1.86}}, "dipole_e_Å": 0.02, "positions_Å": "C35 2.64 1.88 14.95; C52 5.39 1.88 13.36; As53 3.55 2.52 13.36; C55 3.55 4.46 13.36; C67 2.64 1.88 11.77"}, {"state": "As in the fifth atomic layer", "formula": "Si₆₃AsC₆₄H₃₂", "forms_relaxed_by_dft": 2, "bonded_neighbours_Å": {"As70": "C84 1.94, C72 1.94, C52 1.94, C68 1.94"}, "bader_charges_e": {"As70": 1.29}, "moments_muB": {"cell": 1.0}, "gap_eV": {"r²SCAN+rVV10": 0.1, "HSE06-D3(BJ)": 0.24}, "band_edges_from_the_vacuum_eV": {"r²SCAN+rVV10": {"highest_filled": -2.22, "lowest_empty": -2.12}, "HSE06-D3(BJ)": {"highest_filled": -2.15, "lowest_empty": -1.9}}, "dipole_e_Å": -0.02, "positions_Å": "C52 5.30 1.88 13.41; C68 8.05 1.88 11.82; As70 6.22 2.52 11.82; C72 6.22 4.46 11.82; C84 5.30 1.88 10.23"}, {"state": "As in the top atomic layer, without that site's H", "formula": "Si₆₃AsC₆₄H₃₁", "forms_relaxed_by_dft": 1, "bonded_neighbours_Å": {"As9": "C8 1.99, C11 1.99, C23 2.02"}, "bader_charges_e": {"As9": 0.83}, "gap_eV": {"r²SCAN+rVV10": 3.45, "HSE06-D3(BJ)": 4.03}, "band_edges_from_the_vacuum_eV": {"r²SCAN+rVV10": {"highest_filled": -5.4, "lowest_empty": -1.95}, "HSE06-D3(BJ)": {"highest_filled": -5.77, "lowest_empty": -1.73}}, "dipole_e_Å": -0.01, "positions_Å": "C8 6.20 4.39 17.92; As9 4.32 4.98 18.18; C11 4.46 6.95 17.93; C23 3.54 4.40 16.41"}, {"state": "H₂ in the gas", "formula": "H₂", "bonded_neighbours_Å": {"H1": "H2 0.74"}, "bader_charges_e": {"H1": 0.0}, "homo_lumo_gap_eV": {"r²SCAN+rVV10": 10.86, "HSE06-D3(BJ)": 11.46}}]}, "run_times": ["r²SCAN+rVV10 relaxation in VASP, with the learned potential PET-MAD choosing the steps, 11 runs (159 to 160 atoms): 694 to 5,598 s each on 32 vCPUs (AMD EPYC, Intel Xeon).", "r²SCAN+rVV10 single point in VASP, after a rough start in RPBE, 11 runs (159 to 160 atoms): 398 to 790 s each on 32 vCPUs (AMD EPYC, Intel Xeon).", "r²SCAN+rVV10 relaxation of a molecule in VASP, with the learned potential PET-MAD choosing the steps (2 atoms): 67 s on 8 vCPUs (AMD EPYC).", "r²SCAN+rVV10 single point of a molecule in VASP, after a rough start in RPBE (2 atoms): 107 s on 8 vCPUs (Intel Xeon).", "rev-vdW-DF2 single point in VASP, after a rough start in RPBE, 5 runs (160 atoms): 379 to 550 s each on 32 vCPUs (AMD EPYC, Intel Xeon).", "RPBE single point in VASP, after a rough start in RPBE, 5 runs (160 atoms): 278 to 413 s each on 32 vCPUs (AMD EPYC, Intel Xeon).", "HSE06-D3(BJ) single point in VASP, after a rough start in RPBE, 6 runs (159 to 160 atoms): 3,617 to 13,998 s each on 32 vCPUs (AMD EPYC, Intel Xeon).", "rev-vdW-DF2 single point in VASP, after a rough start in RPBE (159 atoms): 492 s on 16 vCPUs (AMD EPYC).", "RPBE single point in VASP, after a rough start in RPBE (159 atoms): 268 s on 16 vCPUs (AMD EPYC).", "rev-vdW-DF2 single point of a molecule in VASP, after a rough start in RPBE (2 atoms): 34 s on 8 vCPUs (AMD EPYC).", "RPBE single point of a molecule in VASP, after a rough start in RPBE (2 atoms): 19 s on 8 vCPUs (AMD EPYC).", "HSE06-D3(BJ) single point of a molecule in VASP, after a rough start in RPBE (2 atoms): 26 s on 8 vCPUs (AMD EPYC)."]}